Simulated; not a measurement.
{"formula": "BeSnP2", "space_group": "I-42d", "property": "point defect", "of": {"defect": "P vacancy"}, "method": {"name": "DD-RSH-CAM supercell at one k-point, with the atoms held where r²SCAN left them after a search in PBEsol, and corrected for its size", "program": "VASP 6.6.1, with our DFT code for the band gap and the permittivities, and pydefect 0.10.1 for the correction", "known_error": "Seven anion vacancies' levels were 0.2 eV from measured ones on average."}, "notes": ["Charges from +3 to −1 were calculated, in a supercell of 48 atoms whose images lie 10.1 Å apart. There, at one mean-value k-point, away from Γ, VASP relaxed twelve defect structures with PBEsol, and then, with r²SCAN, the best at each charge that the defect held. A relaxation stops, often at its first step in the second functional, once it is predicted to gain under 4 meV more in the first or 8 meV in the second, and that gain is counted. One that runs out of steps may have up to 50 meV left. The size correction (after Kumagai and Oba) uses a static permittivity of 11.7 to 11.8 by axis.", "The remaining notes are on the crystal's structure and ground state.", "The gap in r²SCAN is typically 20 to 30% too narrow, by our tests."], "values": {"host_band_gap_eV": 1.7, "stable_charges": [1, 0, -1], "transition_levels": [{"charges": "+1/0", "above_valence_band_eV": 0.76, "below_conduction_band_eV": 0.94}, {"charges": "0/-1", "above_valence_band_eV": 1.2, "below_conduction_band_eV": 0.49}]}, "structure": {"cell": {"a": 5.408, "c": 10.874}, "sites": [["Be", "4a", 0, 0, 0], ["Sn", "4b", 0, 0, 0.5], ["P", "8d", 0.1986, 0.25, 0.125]], "relaxed_in": "r²SCAN", "starting_structure": "a calculated one from the Materials Project"}, "ground_state": {"method": "r²SCAN", "program": "our DFT code", "energy_above_hull_meV_per_atom": 5, "magnetic_order": "none"}, "notes_on_the_results": {"notes": ["VASP then ran DD-RSH-CAM on three of the defect's structures and on the perfect cell, with the atoms held. Those are the states that were stable in r²SCAN or might become so, and the hybrid hasn't tested any other charge. The valence-band top is the perfect cell's highest level, moved by r²SCAN's step from its k-point to the true top, and the gap of 1.7 eV is DD-RSH-CAM's by our DFT code. These values leave out spin–orbit coupling, which narrows the ground state's gap by 0.03 eV. DD-RSH-CAM's share of exact exchange falls from 100% at short range to 10% at long range, which is the inverse of the crystal's electronic permittivity, and is half way between at 0.4 Å.", "As the Fermi level rises through the gap, the defect's charge goes from +1 to 0, then −1. (+1/0) lies 0.76 eV above the valence-band top and 0.94 eV below the conduction-band bottom. (0/−1) lies 1.20 eV above the valence-band top and 0.49 eV below the conduction-band bottom.", "Counting from the valence-band top, the study from r²SCAN's energies, in HSE06's gap of 1.6 eV, has (+1/0) at 0.67 eV; (0/−1) at 1.17 eV. That puts (+1/0) 0.97 eV and (0/−1) 0.47 eV below HSE06's conduction-band bottom.", "At a charge of +1, its 2 nearest Be (at first 2.20 Å away) move about 0.45 Å outwards, and its 2 nearest Sn (at first 2.52 Å away) move about 0.25 Å inwards. At a charge of 0, with one unpaired electron and 53% of the atoms' spin on two Sn, its 2 nearest Be (at first 2.20 Å away) move about 0.4 Å outwards, and its 2 nearest Sn (at first 2.52 Å away) move about 0.3 Å inwards. At a charge of −1, its 2 nearest Be (at first 2.20 Å away) move about 0.35 Å outwards, and its 2 nearest Sn (at first 2.52 Å away) move about 0.35 Å inwards."]}, "run_times": {"this_property": ["Our DFT code, r²SCAN DFPT permittivity and Born charges with their ground state (8 atoms, 147 k-points, 8×8×8 k-mesh for the density and further k-points of its own for the field's response): 21 s on 16 vCPUs (AMD EPYC).", "Our DFT code, RPA@r²SCAN dielectric matrix at one q-point with its ground state (8 atoms, 4 k-points, 663 empty bands, 150 eV screening cutoff): 6 s on 16 vCPUs (AMD EPYC).", "Our DFT code, DD-RSH-CAM single point (8 atoms, 5×5×5 k-mesh): 25 s on 16 vCPUs (Intel Xeon).", "Our DFT code, DD-RSH-CAM's screened stand-in single point with band energies (8 atoms, 5×5×5 k-mesh, bands at 3 k-points): 56 s on 16 vCPUs (AMD EPYC).", "Our DFT code, r²SCAN single point (8 atoms, 75 k-points): 6 s on 4 vCPUs (Intel Xeon Platinum 8488C).", "Our DFT code, HSE06 single point with band energies (8 atoms, 5×5×5 k-mesh, bands at 3 k-points): 62 s on 16 vCPUs (AMD EPYC).", "Our DFT code, r²SCAN single point with band energies (8 atoms, 147 k-points, bands at 4 k-points): 7 s on 4 vCPUs (AMD EPYC).", "Our DFT code, r²SCAN DFPT Γ-point phonons, permittivity and Born charges with their ground state (8 atoms, 147 k-points, 8×8×8 k-mesh for the density and further k-points of its own for the field's response): 29 s on 16 vCPUs (AMD EPYC).", "pydefect, finite-size charge corrections, 13 runs: 2 to 4 s each on 4 vCPUs, summing to 30 s.", "Its runs, timed or not, include those on the perfect crystal, and the semilocal search for the defect's structures."]}}